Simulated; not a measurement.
{"formula": "K3Ti(O2)2F3", "space_group": "Cmcm", "property": "spontaneous polarisation and its reversal", "method": {"name": "the symmetry of the structure as r²SCAN relaxed it, within 0.03 Å", "program": "dft", "known_error": "A shallow polar well can be lost in this method, as that of SbSI, a real ferroelectric, was in our tests."}, "notes": ["The remaining notes are on the crystal's structure and ground state.", "In a wide-gap oxide of Ti, V, Nb, Ta, Mo or W, the gap in r²SCAN is typically 0 to 15% below the measured edge of absorption, by our tests."], "structure": {"cell": {"a": 9.348, "b": 8.199, "c": 8.837}, "sites": [["K", "4c", 0, 0.2018, 0.25], ["K", "8e", 0.2983, 0, 0], ["Ti", "4c", 0, 0.7608, 0.25], ["O", "8g", 0.1445, 0.9246, 0.25], ["O", "8g", 0.2111, 0.7627, 0.25], ["F", "4c", 0, 0.5191, 0.25], ["F", "8f", 0, 0.2613, 0.5319]], "relaxed_in": "r²SCAN", "starting_structure": "a measured one from the Crystallography Open Database"}, "values": {"spontaneous_polarisation_μC_per_cm2": 0}, "ground_state": {"method": "r²SCAN", "program": "dft", "energy_above_hull_meV_per_atom": 68, "magnetic_order": "none"}, "notes_on_the_results": {"notes": ["The polar starting structure relaxes into one that isn't polar, and so has nothing to reverse.", "The remaining notes are on the crystal's structure and ground state.", "The crystal's relaxation began in space group Cmc2_1 with 22 atoms in the primitive cell, and ended within 0.03 Å of the higher symmetry of space group Cmcm."]}}